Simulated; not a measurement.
{"material": "amorphous Al₀.₈Ga₀.₂O₁.₂₉N₀.₁₄ on GaN", "family": "amorphous insulators on GaN and silicon carbide", "design": {"channel": "GaN", "host": "Al", "guest": "Ga", "share": 0.2, "nitrogen": 0.1}, "what": "one periodic stack of amorphous Al₀.₈Ga₀.₂O₁.₂₉N₀.₁₄ and GaN(0001), with two interfaces", "formula": "Al44Ga131H18N129O78", "method": "Quenched from the melt with the learned potential PET-MAD, and partly relaxed in r²SCAN with the channel's inner planes held. The barriers use this stack's line-up, HSE06 edges for the channel, and dielectric-dependent PBE0 edges for the vibrating glass. The channel is two mirrored halves, whose backs are capped with hydrogen and face each other across a gap.", "check_against_measurements": {"summary": "Barriers for holes were compared with 18 photoemission values from three groups, mostly of simple oxides on GaN. A change of insulator within one group's values was 0.63 eV off, against 1.03 eV for predicting no change, but among the metal oxides alone it was hardly better than predicting no change. Barriers for electrons failed the same check (1.6 eV off, no better than no change), and oxynitrides, the interface's own dipole and the other properties are unchecked.", "properties": {"barrier for holes": {"bar": "missed, with an error in a change of 0.63 eV, where 0.5 was allowed and predicting no change gives 1.03", "least_change_taken_as_resolved": "0.65 eV"}}, "failed": {"barrier for electrons": "an error in a change of 1.63 eV, against a bar of 0.50 and 1.60 for predicting no change"}}, "known_limit": "Against 12 measured cases on GaN and SiC, ten of this method's conduction edges were within about 0.8 eV, as often high as low. MgO's was about 3 eV too low, and that of an oxide of Al and Ti 1.5 eV too high. So a change in the barrier for electrons between insulators was no better than predicting none.", "caveats": ["By our own rule, a cell is partly crystallised if its cations' strongest Bragg peak is over half a perfect crystal's. Glassy ones have 0.15 to 0.4 of it, and some lie between.", "The hybrid's gaps of these glasses can miss those of real films by about 2 eV either way. Silica's is 9.9 eV against a measured 8.9 (Afanas'ev and Stesmans, 2000), and MgO's barriers on GaN are 2.3 eV for holes and 0.1 for electrons, against a measured 1.2 and 2.8 (Supardan and colleagues, 2019)."], "against_photoemission": "This very pair wasn't compared. In the check's Al₂O₃ on GaN, the insulator's conduction edge over the channel's valence edge is 0.13 eV above the median of 3 series of measurements (whose values span 0.8 eV), and the barrier for holes is within 0.1 eV of the median of 2 series of measurements (whose values span 0.8 eV). Nitrogen moves the valence edge, and this design may miss by another amount.", "quench_ps": 13.8, "partly_crystallised": false, "strongest_bragg_peak_of_the_cations": 0.24, "barriers_ev": {"electrons": 1.805, "holes": 1.158}, "r2scan_gap_at_one_k_point_ev": 1.347, "largest_force_left_ev_angstrom": 0.048, "structure_from_learned_potential": {"lattice_angstrom": [[9.567, 5.524, 0.0], [-9.567, 5.524, 0.0], [0.0, 0.0, 45.946]], "sites_fractional": [["Ga", 0.997, 0.4922, 0.6094], ["Ga", 0.1698, 0.8353, 0.6099], ["Ga", 0.0103, 0.0074, 0.6108], ["Ga", 0.1681, 0.3301, 0.6123], ["Ga", 0.3333, 0.6605, 0.6147], ["Ga", 0.3401, 0.1614, 0.6109], ["Ga", 0.5032, 0.5002, 0.6102], ["Ga", 0.6785, 0.8345, 0.6116], ["Ga", 0.5009, 0.9894, 0.6077], ["Ga", 0.669, 0.3319, 0.6075], ["Ga", 0.8437, 0.6661, 0.6108], ["Ga", 0.83, 0.1597, 0.6114], ["N", 0.1675, 0.6636, 0.5984], ["N", 0.3379, 0.9976, 0.5954], ["N", 0.1779, 0.1697, 0.5973], ["N", 0.3345, 0.497, 0.5975], ["N", 0.5041, 0.8212, 0.5972], ["N", 0.5013, 0.3322, 0.5966], ["N", 0.674, 0.6664, 0.598], ["N", 0.8388, 0.0006, 0.5967], ["N", 0.6656, 0.1618, 0.5959], ["N", 0.8356, 0.4973, 0.5952], ["N", 0.0051, 0.8388, 0.5962], ["N", 0.9988, 0.325, 0.5966], ["Ga", 0.1675, 0.6663, 0.555], ["Ga", 0.3335, 0.0, 0.5535], ["Ga", 0.1683, 0.1675, 0.5545], ["Ga", 0.333, 0.4998, 0.555], ["Ga", 0.5001, 0.8299, 0.5545], ["Ga", 0.4994, 0.3331, 0.554], ["Ga", 0.6679, 0.667, 0.5547], ["Ga", 0.834, 0.0002, 0.5543], ["Ga", 0.667, 0.166, 0.5536], ["Ga", 0.8341, 0.5004, 0.5534], ["Ga", 0.0007, 0.8345, 0.5542], ["Ga", 0.9998, 0.3316, 0.5543], ["N", 0.0, 0.5, 0.5402], ["N", 0.1667, 0.8333, 0.5402], ["N", 0.0, 0.0, 0.5402], ["N", 0.1667, 0.3333, 0.5402], ["N", 0.3333, 0.6667, 0.5402], ["N", 0.3333, 0.1667, 0.5402], ["N", 0.5, 0.5, 0.5402], ["N", 0.6667, 0.8333, 0.5402], ["N", 0.5, 0.0, 0.5402], ["N", 0.6667, 0.3333, 0.5402], ["N", 0.8333, 0.6667, 0.5402], ["N", 0.8333, 0.1667, 0.5402], ["Ga", 0.0, 0.5, 0.4976], ["Ga", 0.1667, 0.8333, 0.4976], ["Ga", 0.0, 0.0, 0.4976], ["Ga", 0.1667, 0.3333, 0.4976], ["Ga", 0.3333, 0.6667, 0.4976], ["Ga", 0.3333, 0.1667, 0.4976], ["Ga", 0.5, 0.5, 0.4976], ["Ga", 0.6667, 0.8333, 0.4976], ["Ga", 0.5, 0.0, 0.4976], ["Ga", 0.6667, 0.3333, 0.4976], ["Ga", 0.8333, 0.6667, 0.4976], ["Ga", 0.8333, 0.1667, 0.4976], ["N", 0.1667, 0.6667, 0.4837], ["N", 0.3333, 1.0, 0.4837], ["N", 0.1667, 0.1667, 0.4837], ["N", 0.3333, 0.5, 0.4837], ["N", 0.5, 0.8333, 0.4837], ["N", 0.5, 0.3333, 0.4837], ["N", 0.6667, 0.6667, 0.4837], ["N", 0.8333, 1.0, 0.4837], ["N", 0.6667, 0.1667, 0.4837], ["N", 0.8333, 0.5, 0.4837], ["N", 0.0, 0.8333, 0.4837], ["N", 1.0, 0.3333, 0.4837], ["Ga", 0.1667, 0.6667, 0.4411], ["Ga", 0.3333, 1.0, 0.4411], ["Ga", 0.1667, 0.1667, 0.4411], ["Ga", 0.3333, 0.5, 0.4411], ["Ga", 0.5, 0.8333, 0.4411], ["Ga", 0.5, 0.3333, 0.4411], ["Ga", 0.6667, 0.6667, 0.4411], ["Ga", 0.8333, 1.0, 0.4411], ["Ga", 0.6667, 0.1667, 0.4411], ["Ga", 0.8333, 0.5, 0.4411], ["Ga", 0.0, 0.8333, 0.4411], ["Ga", 1.0, 0.3333, 0.4411], ["N", 0.0, 0.5, 0.4272], ["N", 0.1667, 0.8333, 0.4272], ["N", 0.0, 0.0, 0.4272], ["N", 0.1667, 0.3333, 0.4272], ["N", 0.3333, 0.6667, 0.4272], ["N", 0.3333, 0.1667, 0.4272], ["N", 0.5, 0.5, 0.4272], ["N", 0.6667, 0.8333, 0.4272], ["N", 0.5, 0.0, 0.4272], ["N", 0.6667, 0.3333, 0.4272], ["N", 0.8333, 0.6667, 0.4272], ["N", 0.8333, 0.1667, 0.4272], ["Ga", 0.0, 0.5, 0.3846], ["Ga", 0.1667, 0.8333, 0.3846], ["Ga", 0.0, 0.0, 0.3846], ["Ga", 0.1667, 0.3333, 0.3846], ["Ga", 0.3333, 0.6667, 0.3846], ["Ga", 0.3333, 0.1667, 0.3846], ["Ga", 0.5, 0.5, 0.3846], ["Ga", 0.6667, 0.8333, 0.3846], ["Ga", 0.5, 0.0, 0.3846], ["Ga", 0.6667, 0.3333, 0.3846], ["Ga", 0.8333, 0.6667, 0.3846], ["Ga", 0.8333, 0.1667, 0.3846], ["N", 0.1667, 0.6667, 0.3706], ["N", 0.3333, 1.0, 0.3706], ["N", 0.1667, 0.1667, 0.3706], ["N", 0.3333, 0.5, 0.3706], ["N", 0.5, 0.8333, 0.3706], ["N", 0.5, 0.3333, 0.3706], ["N", 0.6667, 0.6667, 0.3706], ["N", 0.8333, 1.0, 0.3706], ["N", 0.6667, 0.1667, 0.3706], ["N", 0.8333, 0.5, 0.3706], ["N", 0.0, 0.8333, 0.3706], ["N", 1.0, 0.3333, 0.3706], ["H", 0.3333, 1.0, 0.3484], ["H", 0.1667, 0.1667, 0.3484], ["H", 0.3333, 0.5, 0.3484], ["H", 0.5, 0.8333, 0.3484], ["H", 0.6667, 0.6667, 0.3484], ["H", 0.6667, 0.1667, 0.3484], ["H", 0.8333, 0.5, 0.3484], ["H", 0.0, 0.8333, 0.3484], ["H", 1.0, 0.3333, 0.3484], ["Ga", 0.9965, 0.4984, 0.9982], ["Ga", 0.1636, 0.835, 0.0026], ["Ga", 0.9932, 0.994, 0.9985], ["Ga", 0.1679, 0.329, 0.0024], ["Ga", 0.3301, 0.6656, 0.0014], ["Ga", 0.3308, 0.1655, 0.9997], ["Ga", 0.5008, 0.504, 0.0006], ["Ga", 0.6619, 0.8352, 1.0], ["Ga", 0.4954, 0.9986, 0.001], ["Ga", 0.6595, 0.3346, 0.9995], ["Ga", 0.832, 0.6652, 0.0017], ["Ga", 0.8229, 0.1679, 0.9991], ["N", 0.1629, 0.6651, 0.0134], ["N", 0.3315, 0.0017, 0.0148], ["N", 0.1609, 0.159, 0.0135], ["N", 0.3323, 0.5001, 0.0149], ["N", 0.4954, 0.8319, 0.0147], ["N", 0.4921, 0.3343, 0.0142], ["N", 0.6675, 0.6715, 0.0143], ["N", 0.8295, 0.0025, 0.0122], ["N", 0.6595, 0.1674, 0.0146], ["N", 0.8329, 0.4981, 0.0141], ["N", 0.9958, 0.8326, 0.015], ["N", 0.9972, 0.3305, 0.0124], ["Ga", 0.1658, 0.6658, 0.0565], ["Ga", 0.3339, 0.0009, 0.057], ["Ga", 0.166, 0.1648, 0.0565], ["Ga", 0.334, 0.5003, 0.0571], ["Ga", 0.4997, 0.8333, 0.0569], ["Ga", 0.4992, 0.3334, 0.0565], ["Ga", 0.667, 0.6676, 0.0568], ["Ga", 0.8332, 0.0006, 0.0558], ["Ga", 0.6659, 0.1671, 0.0566], ["Ga", 0.8336, 0.4993, 0.0564], ["Ga", 0.9991, 0.8335, 0.0571], ["Ga", 0.999, 0.3329, 0.056], ["N", 0.0, 0.5, 0.0705], ["N", 0.1667, 0.8333, 0.0705], ["N", 0.0, 0.0, 0.0705], ["N", 0.1667, 0.3333, 0.0705], ["N", 0.3333, 0.6667, 0.0705], ["N", 0.3333, 0.1667, 0.0705], ["N", 0.5, 0.5, 0.0705], ["N", 0.6667, 0.8333, 0.0705], ["N", 0.5, 0.0, 0.0705], ["N", 0.6667, 0.3333, 0.0705], ["N", 0.8333, 0.6667, 0.0705], ["N", 0.8333, 0.1667, 0.0705], ["Ga", 0.0, 0.5, 0.1131], ["Ga", 0.1667, 0.8333, 0.1131], ["Ga", 0.0, 0.0, 0.1131], ["Ga", 0.1667, 0.3333, 0.1131], ["Ga", 0.3333, 0.6667, 0.1131], ["Ga", 0.3333, 0.1667, 0.1131], ["Ga", 0.5, 0.5, 0.1131], ["Ga", 0.6667, 0.8333, 0.1131], ["Ga", 0.5, 0.0, 0.1131], ["Ga", 0.6667, 0.3333, 0.1131], ["Ga", 0.8333, 0.6667, 0.1131], ["Ga", 0.8333, 0.1667, 0.1131], ["N", 0.1667, 0.6667, 0.127], ["N", 0.3333, 1.0, 0.127], ["N", 0.1667, 0.1667, 0.127], ["N", 0.3333, 0.5, 0.127], ["N", 0.5, 0.8333, 0.127], ["N", 0.5, 0.3333, 0.127], ["N", 0.6667, 0.6667, 0.127], ["N", 0.8333, 1.0, 0.127], ["N", 0.6667, 0.1667, 0.127], ["N", 0.8333, 0.5, 0.127], ["N", 0.0, 0.8333, 0.127], ["N", 1.0, 0.3333, 0.127], ["Ga", 0.1667, 0.6667, 0.1696], ["Ga", 0.3333, 1.0, 0.1696], ["Ga", 0.1667, 0.1667, 0.1696], ["Ga", 0.3333, 0.5, 0.1696], ["Ga", 0.5, 0.8333, 0.1696], ["Ga", 0.5, 0.3333, 0.1696], ["Ga", 0.6667, 0.6667, 0.1696], ["Ga", 0.8333, 1.0, 0.1696], ["Ga", 0.6667, 0.1667, 0.1696], ["Ga", 0.8333, 0.5, 0.1696], ["Ga", 0.0, 0.8333, 0.1696], ["Ga", 1.0, 0.3333, 0.1696], ["N", 0.0, 0.5, 0.1835], ["N", 0.1667, 0.8333, 0.1835], ["N", 0.0, 0.0, 0.1835], ["N", 0.1667, 0.3333, 0.1835], ["N", 0.3333, 0.6667, 0.1835], ["N", 0.3333, 0.1667, 0.1835], ["N", 0.5, 0.5, 0.1835], ["N", 0.6667, 0.8333, 0.1835], ["N", 0.5, 0.0, 0.1835], ["N", 0.6667, 0.3333, 0.1835], ["N", 0.8333, 0.6667, 0.1835], ["N", 0.8333, 0.1667, 0.1835], ["Ga", 0.0, 0.5, 0.2261], ["Ga", 0.1667, 0.8333, 0.2261], ["Ga", 0.0, 0.0, 0.2261], ["Ga", 0.1667, 0.3333, 0.2261], ["Ga", 0.3333, 0.6667, 0.2261], ["Ga", 0.3333, 0.1667, 0.2261], ["Ga", 0.5, 0.5, 0.2261], ["Ga", 0.6667, 0.8333, 0.2261], ["Ga", 0.5, 0.0, 0.2261], ["Ga", 0.6667, 0.3333, 0.2261], ["Ga", 0.8333, 0.6667, 0.2261], ["Ga", 0.8333, 0.1667, 0.2261], ["N", 0.1667, 0.6667, 0.24], ["N", 0.3333, 1.0, 0.24], ["N", 0.1667, 0.1667, 0.24], ["N", 0.3333, 0.5, 0.24], ["N", 0.5, 0.8333, 0.24], ["N", 0.5, 0.3333, 0.24], ["N", 0.6667, 0.6667, 0.24], ["N", 0.8333, 1.0, 0.24], ["N", 0.6667, 0.1667, 0.24], ["N", 0.8333, 0.5, 0.24], ["N", 0.0, 0.8333, 0.24], ["N", 1.0, 0.3333, 0.24], ["H", 0.3333, 1.0, 0.2622], ["H", 0.1667, 0.1667, 0.2622], ["H", 0.3333, 0.5, 0.2622], ["H", 0.5, 0.8333, 0.2622], ["H", 0.6667, 0.6667, 0.2622], ["H", 0.6667, 0.1667, 0.2622], ["H", 0.8333, 0.5, 0.2622], ["H", 0.0, 0.8333, 0.2622], ["H", 1.0, 0.3333, 0.2622], ["O", 0.7308, 0.1253, 0.8504], ["N", 0.6713, 0.4467, 0.7508], ["O", 0.9714, 0.4405, 0.6491], ["O", 0.0235, 0.4856, 0.958], ["O", 0.3885, 0.1609, 0.6516], ["Ga", 0.6782, 0.5138, 0.943], ["O", 0.9507, 0.4596, 0.7571], ["O", 0.5421, 0.5554, 0.9609], ["O", 0.3824, 0.2659, 0.7654], ["O", 0.2509, 0.8715, 0.7956], ["O", 0.4721, 0.9347, 0.6465], ["Al", 0.3726, 0.9951, 0.6672], ["Al", 0.5482, 0.2827, 0.7677], ["O", 0.3146, 0.1427, 0.9579], ["O", 0.0052, 0.8761, 0.7994], ["Al", 0.6193, 0.9685, 0.6701], ["O", 0.5867, 0.1651, 0.7495], ["Al", 0.626, 0.6564, 0.8325], ["Ga", 0.268, 0.9574, 0.8313], ["Ga", 0.5314, 0.7495, 0.7359], ["N", 0.6452, 0.3484, 0.9599], ["N", 0.9679, 0.8642, 0.9062], ["O", 0.7723, 0.1421, 0.6515], ["O", 0.4747, 0.8079, 0.77], ["Ga", 0.1806, 0.4759, 0.9466], ["Al", 0.2671, 0.2495, 0.9369], ["Ga", 0.8004, 0.7432, 0.8851], ["Al", 0.9941, 0.5148, 0.9171], ["O", 0.7968, 0.3229, 0.7011], ["O", 0.2904, 0.6439, 0.8589], ["O", 0.5491, 0.8032, 0.6951], ["O", 0.2366, 0.3654, 0.753], ["Al", 0.8309, 0.7546, 0.7223], ["Al", 0.1055, 0.603, 0.8551], ["O", 0.1634, 0.867, 0.9632], ["O", 0.1919, 0.8733, 0.6494], ["O", 0.4477, 0.0508, 0.852], ["Ga", 0.1101, 0.8274, 0.8906], ["O", 0.215, 0.3327, 0.8628], ["O", 0.2732, 0.9216, 0.7007], ["Al", 0.9511, 0.0082, 0.7947], ["Al", 0.9961, 0.4625, 0.7977], ["N", 0.9761, 0.8514, 0.6952], ["O", 0.5527, 0.0723, 0.69], ["O", 0.6804, 0.6297, 0.7023], ["O", 0.5994, 0.1073, 0.9154], ["O", 0.4771, 0.6461, 0.9083], ["O", 0.4098, 0.479, 0.7031], ["O", 0.8252, 0.1635, 0.7428], ["Al", 0.7471, 0.0116, 0.8777], ["O", 0.9262, 0.7243, 0.7502], ["Al", 0.6181, 0.2213, 0.7127], ["Al", 0.8501, 0.5485, 0.7626], ["Ga", 0.9434, 0.3483, 0.7262], ["N", 0.6925, 0.5525, 0.9016], ["O", 0.317, 0.653, 0.7257], ["Al", 0.467, 0.007, 0.8882], ["N", 0.8911, 0.5611, 0.8039], ["O", 0.7177, 0.8378, 0.8699], ["Al", 0.9495, 0.0093, 0.9233], ["O", 0.0205, 0.1498, 0.8201], ["Al", 0.7026, 0.4497, 0.8177], ["Al", 0.1084, 0.8545, 0.7687], ["Al", 0.5015, 0.5042, 0.8948], ["O", 0.5948, 0.5225, 0.8077], ["O", 0.3069, 0.6145, 0.654], ["Ga", 0.7221, 0.1615, 0.7749], ["Al", 0.1525, 0.9835, 0.7097], ["Al", 0.4816, 0.7249, 0.8691], ["O", 0.787, 0.0042, 0.9169], ["O", 0.6192, 0.8414, 0.9594], ["O", 0.1465, 0.3317, 0.652], ["O", 0.1062, 0.4358, 0.9095], ["O", 0.1826, 0.0074, 0.7476], ["Al", 0.2656, 0.4708, 0.7225], ["Al", 0.0818, 0.209, 0.6818], ["Al", 0.3234, 0.9885, 0.946], ["Al", 0.2009, 0.2299, 0.832], ["O", 0.5351, 0.8955, 0.8844], ["O", 0.6871, 0.3604, 0.8521], ["Al", 0.7039, 0.255, 0.9384], ["O", 0.9093, 0.0687, 0.6967], ["O", 0.6037, 0.275, 0.8033], ["Al", 0.9176, 0.2295, 0.8364], ["Al", 0.1348, 0.4918, 0.6686], ["O", 0.2479, 0.107, 0.8305], ["Al", 0.8066, 0.312, 0.6631], ["O", 0.0622, 0.6979, 0.9222], ["O", 0.5028, 0.5691, 0.8603], ["O", 0.9339, 0.1609, 0.8737], ["O", 0.1041, 0.1734, 0.9175], ["O", 0.1838, 0.1598, 0.7064], ["Ga", 0.2358, 0.4923, 0.8317], ["Al", 0.8721, 0.0376, 0.7349], ["Al", 0.4975, 0.675, 0.9451], ["O", 0.7148, 0.8675, 0.6532], ["Al", 0.2886, 0.7473, 0.7771], ["O", 0.8919, 0.6734, 0.6482], ["Ga", 0.5241, 0.6289, 0.6786], ["O", 0.3336, 0.6386, 0.9603], ["O", 0.5923, 0.0396, 0.8021], ["Al", 0.5991, 0.8842, 0.7997], ["O", 0.7526, 0.856, 0.7353], ["O", 0.8005, 0.6853, 0.8446], ["N", 0.1187, 0.787, 0.8505], ["O", 0.5406, 0.7579, 0.8272], ["O", 0.2124, 0.3405, 0.9623], ["O", 0.6737, 0.3404, 0.6486], ["Al", 0.2267, 0.7427, 0.7141], ["Al", 0.9567, 0.7315, 0.8241], ["Al", 0.6482, 0.9978, 0.9397], ["O", 0.4681, 0.9786, 0.9607], ["O", 0.8446, 0.6637, 0.9612], ["O", 0.0147, 0.0869, 0.7595], ["O", 0.7726, 0.939, 0.7932], ["N", 0.0953, 0.3777, 0.7027], ["O", 0.5187, 0.4897, 0.6509], ["O", 0.5153, 0.5833, 0.7519], ["Al", 0.565, 0.4802, 0.724], ["O", 0.3957, 0.3552, 0.9137], ["Al", 0.608, 0.1604, 0.8319], ["O", 0.534, 0.3189, 0.7016], ["Al", 0.0372, 0.7501, 0.6702], ["O", 0.0215, 0.0497, 0.6501], ["Ga", 0.4093, 0.4433, 0.7788], ["Al", 0.0902, 0.283, 0.8896], ["Al", 0.8867, 0.9291, 0.6722], ["Al", 0.5206, 0.3343, 0.6639], ["O", 0.8619, 0.2726, 0.8007], ["O", 0.9723, 0.9548, 0.9589], ["Al", 0.775, 0.4534, 0.8828], ["O", 0.7643, 0.1561, 0.96], ["O", 0.3014, 0.3929, 0.8117], ["O", 0.1954, 0.5857, 0.7953], ["O", 0.1792, 0.7574, 0.7496], ["Al", 0.2033, 0.1868, 0.7478], ["O", 0.3044, 0.9567, 0.9073], ["O", 0.103, 0.6442, 0.6872], ["N", 0.0423, 0.4293, 0.8369], ["O", 0.8157, 0.3786, 0.9135], ["Al", 0.9964, 0.7978, 0.9436], ["O", 0.9606, 0.5504, 0.8788]]}, "structure_after_r2scan": {"lattice_angstrom": [[9.567, 5.524, 0.0], [-9.567, 5.524, 0.0], [0.0, 0.0, 45.946]], "sites_fractional": [["Ga", 0.9963, 0.4936, 0.6096], ["Ga", 0.1686, 0.836, 0.6101], ["Ga", 0.0088, 0.0072, 0.6106], ["Ga", 0.168, 0.331, 0.6124], ["Ga", 0.329, 0.6601, 0.6136], ["Ga", 0.339, 0.1634, 0.6105], ["Ga", 0.504, 0.5012, 0.6097], ["Ga", 0.6777, 0.8294, 0.6118], ["Ga", 0.5007, 0.9906, 0.6088], ["Ga", 0.6685, 0.3326, 0.6076], ["Ga", 0.8441, 0.6664, 0.6111], ["Ga", 0.8291, 0.1599, 0.6121], ["N", 0.1645, 0.6647, 0.5975], ["N", 0.3383, 0.9987, 0.5957], ["N", 0.1765, 0.1703, 0.597], ["N", 0.3347, 0.4976, 0.5974], ["N", 0.5042, 0.823, 0.5981], ["N", 0.5012, 0.3325, 0.5963], ["N", 0.6747, 0.665, 0.597], ["N", 0.8353, 0.9995, 0.5974], ["N", 0.6659, 0.1621, 0.5964], ["N", 0.8347, 0.4971, 0.5951], ["N", 0.0044, 0.8396, 0.5961], ["N", 0.9979, 0.325, 0.5969], ["Ga", 0.1666, 0.6665, 0.5548], ["Ga", 0.3337, 0.0, 0.5538], ["Ga", 0.1682, 0.1678, 0.5546], ["Ga", 0.3329, 0.4996, 0.5549], ["Ga", 0.5003, 0.8304, 0.555], ["Ga", 0.4995, 0.3332, 0.5539], ["Ga", 0.6683, 0.6669, 0.5545], ["Ga", 0.8334, 0.0002, 0.5546], ["Ga", 0.667, 0.1659, 0.554], ["Ga", 0.8342, 0.5005, 0.5535], ["Ga", 0.0005, 0.8344, 0.5542], ["Ga", 0.9997, 0.3316, 0.5546], ["N", 0.0, 0.5, 0.5402], ["N", 0.1667, 0.8333, 0.5402], ["N", 0.0, 0.0, 0.5402], ["N", 0.1667, 0.3333, 0.5402], ["N", 0.3333, 0.6667, 0.5402], ["N", 0.3333, 0.1667, 0.5402], ["N", 0.5, 0.5, 0.5402], ["N", 0.6667, 0.8333, 0.5402], ["N", 0.5, 0.0, 0.5402], ["N", 0.6667, 0.3333, 0.5402], ["N", 0.8333, 0.6667, 0.5402], ["N", 0.8333, 0.1667, 0.5402], ["Ga", 0.0, 0.5, 0.4976], ["Ga", 0.1667, 0.8333, 0.4976], ["Ga", 0.0, 0.0, 0.4976], ["Ga", 0.1667, 0.3333, 0.4976], ["Ga", 0.3333, 0.6667, 0.4976], ["Ga", 0.3333, 0.1667, 0.4976], ["Ga", 0.5, 0.5, 0.4976], ["Ga", 0.6667, 0.8333, 0.4976], ["Ga", 0.5, 0.0, 0.4976], ["Ga", 0.6667, 0.3333, 0.4976], ["Ga", 0.8333, 0.6667, 0.4976], ["Ga", 0.8333, 0.1667, 0.4976], ["N", 0.1667, 0.6667, 0.4837], ["N", 0.3333, 1.0, 0.4837], ["N", 0.1667, 0.1667, 0.4837], ["N", 0.3333, 0.5, 0.4837], ["N", 0.5, 0.8333, 0.4837], ["N", 0.5, 0.3333, 0.4837], ["N", 0.6667, 0.6667, 0.4837], ["N", 0.8333, 1.0, 0.4837], ["N", 0.6667, 0.1667, 0.4837], ["N", 0.8333, 0.5, 0.4837], ["N", 0.0, 0.8333, 0.4837], ["N", 1.0, 0.3333, 0.4837], ["Ga", 0.1667, 0.6667, 0.4411], ["Ga", 0.3333, 1.0, 0.4411], ["Ga", 0.1667, 0.1667, 0.4411], ["Ga", 0.3333, 0.5, 0.4411], ["Ga", 0.5, 0.8333, 0.4411], ["Ga", 0.5, 0.3333, 0.4411], ["Ga", 0.6667, 0.6667, 0.4411], ["Ga", 0.8333, 1.0, 0.4411], ["Ga", 0.6667, 0.1667, 0.4411], ["Ga", 0.8333, 0.5, 0.4411], ["Ga", 0.0, 0.8333, 0.4411], ["Ga", 1.0, 0.3333, 0.4411], ["N", 0.0, 0.5, 0.4272], ["N", 0.1667, 0.8333, 0.4272], ["N", 0.0, 0.0, 0.4272], ["N", 0.1667, 0.3333, 0.4272], ["N", 0.3333, 0.6667, 0.4272], ["N", 0.3333, 0.1667, 0.4272], ["N", 0.5, 0.5, 0.4272], ["N", 0.6667, 0.8333, 0.4272], ["N", 0.5, 0.0, 0.4272], ["N", 0.6667, 0.3333, 0.4272], ["N", 0.8333, 0.6667, 0.4272], ["N", 0.8333, 0.1667, 0.4272], ["Ga", 0.0, 0.5, 0.3846], ["Ga", 0.1667, 0.8333, 0.3846], ["Ga", 0.0, 0.0, 0.3846], ["Ga", 0.1667, 0.3333, 0.3846], ["Ga", 0.3333, 0.6667, 0.3846], ["Ga", 0.3333, 0.1667, 0.3846], ["Ga", 0.5, 0.5, 0.3846], ["Ga", 0.6667, 0.8333, 0.3846], ["Ga", 0.5, 0.0, 0.3846], ["Ga", 0.6667, 0.3333, 0.3846], ["Ga", 0.8333, 0.6667, 0.3846], ["Ga", 0.8333, 0.1667, 0.3846], ["N", 0.1667, 0.6667, 0.3706], ["N", 0.3333, 1.0, 0.3706], ["N", 0.1667, 0.1667, 0.3706], ["N", 0.3333, 0.5, 0.3706], ["N", 0.5, 0.8333, 0.3706], ["N", 0.5, 0.3333, 0.3706], ["N", 0.6667, 0.6667, 0.3706], ["N", 0.8333, 1.0, 0.3706], ["N", 0.6667, 0.1667, 0.3706], ["N", 0.8333, 0.5, 0.3706], ["N", 0.0, 0.8333, 0.3706], ["N", 1.0, 0.3333, 0.3706], ["H", 0.3333, 1.0, 0.3484], ["H", 0.1667, 0.1667, 0.3484], ["H", 0.3333, 0.5, 0.3484], ["H", 0.5, 0.8333, 0.3484], ["H", 0.6667, 0.6667, 0.3484], ["H", 0.6667, 0.1667, 0.3484], ["H", 0.8333, 0.5, 0.3484], ["H", 0.0, 0.8333, 0.3484], ["H", 1.0, 0.3333, 0.3484], ["Ga", 0.9978, 0.5014, 0.998], ["Ga", 0.1647, 0.8383, 0.0022], ["Ga", 0.9941, 0.9971, 0.9984], ["Ga", 0.1691, 0.3319, 0.0023], ["Ga", 0.3315, 0.6687, 0.0012], ["Ga", 0.3316, 0.1683, 0.9995], ["Ga", 0.5016, 0.507, 0.0003], ["Ga", 0.6632, 0.8379, 0.9996], ["Ga", 0.4961, 0.0008, 0.0006], ["Ga", 0.6604, 0.3374, 0.999], ["Ga", 0.8333, 0.6682, 0.0014], ["Ga", 0.8238, 0.1709, 0.9989], ["N", 0.1641, 0.6684, 0.0132], ["N", 0.3327, 0.0045, 0.0147], ["N", 0.162, 0.1618, 0.0135], ["N", 0.3334, 0.503, 0.0149], ["N", 0.4968, 0.8345, 0.0146], ["N", 0.4929, 0.337, 0.014], ["N", 0.6686, 0.6743, 0.0143], ["N", 0.8303, 0.0051, 0.0122], ["N", 0.66, 0.1697, 0.0145], ["N", 0.8341, 0.5009, 0.014], ["N", 0.997, 0.8356, 0.0149], ["N", 0.9983, 0.3333, 0.0124], ["Ga", 0.1659, 0.6663, 0.0563], ["Ga", 0.334, 0.0013, 0.0568], ["Ga", 0.1661, 0.1651, 0.0563], ["Ga", 0.3342, 0.5006, 0.057], ["Ga", 0.4998, 0.8337, 0.0568], ["Ga", 0.4991, 0.3337, 0.0563], ["Ga", 0.6671, 0.668, 0.0566], ["Ga", 0.8331, 0.0009, 0.0557], ["Ga", 0.6657, 0.1673, 0.0564], ["Ga", 0.8337, 0.4997, 0.0562], ["Ga", 0.9992, 0.8337, 0.0569], ["Ga", 0.999, 0.3332, 0.0559], ["N", 0.0, 0.5, 0.0705], ["N", 0.1667, 0.8333, 0.0705], ["N", 0.0, 0.0, 0.0705], ["N", 0.1667, 0.3333, 0.0705], ["N", 0.3333, 0.6667, 0.0705], ["N", 0.3333, 0.1667, 0.0705], ["N", 0.5, 0.5, 0.0705], ["N", 0.6667, 0.8333, 0.0705], ["N", 0.5, 0.0, 0.0705], ["N", 0.6667, 0.3333, 0.0705], ["N", 0.8333, 0.6667, 0.0705], ["N", 0.8333, 0.1667, 0.0705], ["Ga", 0.0, 0.5, 0.1131], ["Ga", 0.1667, 0.8333, 0.1131], ["Ga", 0.0, 0.0, 0.1131], ["Ga", 0.1667, 0.3333, 0.1131], ["Ga", 0.3333, 0.6667, 0.1131], ["Ga", 0.3333, 0.1667, 0.1131], ["Ga", 0.5, 0.5, 0.1131], ["Ga", 0.6667, 0.8333, 0.1131], ["Ga", 0.5, 0.0, 0.1131], ["Ga", 0.6667, 0.3333, 0.1131], ["Ga", 0.8333, 0.6667, 0.1131], ["Ga", 0.8333, 0.1667, 0.1131], ["N", 0.1667, 0.6667, 0.127], ["N", 0.3333, 1.0, 0.127], ["N", 0.1667, 0.1667, 0.127], ["N", 0.3333, 0.5, 0.127], ["N", 0.5, 0.8333, 0.127], ["N", 0.5, 0.3333, 0.127], ["N", 0.6667, 0.6667, 0.127], ["N", 0.8333, 1.0, 0.127], ["N", 0.6667, 0.1667, 0.127], ["N", 0.8333, 0.5, 0.127], ["N", 0.0, 0.8333, 0.127], ["N", 1.0, 0.3333, 0.127], ["Ga", 0.1667, 0.6667, 0.1696], ["Ga", 0.3333, 1.0, 0.1696], ["Ga", 0.1667, 0.1667, 0.1696], ["Ga", 0.3333, 0.5, 0.1696], ["Ga", 0.5, 0.8333, 0.1696], ["Ga", 0.5, 0.3333, 0.1696], ["Ga", 0.6667, 0.6667, 0.1696], ["Ga", 0.8333, 1.0, 0.1696], ["Ga", 0.6667, 0.1667, 0.1696], ["Ga", 0.8333, 0.5, 0.1696], ["Ga", 0.0, 0.8333, 0.1696], ["Ga", 1.0, 0.3333, 0.1696], ["N", 0.0, 0.5, 0.1835], ["N", 0.1667, 0.8333, 0.1835], ["N", 0.0, 0.0, 0.1835], ["N", 0.1667, 0.3333, 0.1835], ["N", 0.3333, 0.6667, 0.1835], ["N", 0.3333, 0.1667, 0.1835], ["N", 0.5, 0.5, 0.1835], ["N", 0.6667, 0.8333, 0.1835], ["N", 0.5, 0.0, 0.1835], ["N", 0.6667, 0.3333, 0.1835], ["N", 0.8333, 0.6667, 0.1835], ["N", 0.8333, 0.1667, 0.1835], ["Ga", 0.0, 0.5, 0.2261], ["Ga", 0.1667, 0.8333, 0.2261], ["Ga", 0.0, 0.0, 0.2261], ["Ga", 0.1667, 0.3333, 0.2261], ["Ga", 0.3333, 0.6667, 0.2261], ["Ga", 0.3333, 0.1667, 0.2261], ["Ga", 0.5, 0.5, 0.2261], ["Ga", 0.6667, 0.8333, 0.2261], ["Ga", 0.5, 0.0, 0.2261], ["Ga", 0.6667, 0.3333, 0.2261], ["Ga", 0.8333, 0.6667, 0.2261], ["Ga", 0.8333, 0.1667, 0.2261], ["N", 0.1667, 0.6667, 0.24], ["N", 0.3333, 1.0, 0.24], ["N", 0.1667, 0.1667, 0.24], ["N", 0.3333, 0.5, 0.24], ["N", 0.5, 0.8333, 0.24], ["N", 0.5, 0.3333, 0.24], ["N", 0.6667, 0.6667, 0.24], ["N", 0.8333, 1.0, 0.24], ["N", 0.6667, 0.1667, 0.24], ["N", 0.8333, 0.5, 0.24], ["N", 0.0, 0.8333, 0.24], ["N", 1.0, 0.3333, 0.24], ["H", 0.3333, 1.0, 0.2622], ["H", 0.1667, 0.1667, 0.2622], ["H", 0.3333, 0.5, 0.2622], ["H", 0.5, 0.8333, 0.2622], ["H", 0.6667, 0.6667, 0.2622], ["H", 0.6667, 0.1667, 0.2622], ["H", 0.8333, 0.5, 0.2622], ["H", 0.0, 0.8333, 0.2622], ["H", 1.0, 0.3333, 0.2622], ["O", 0.7372, 0.1366, 0.8508], ["N", 0.6782, 0.4453, 0.7488], ["O", 0.9681, 0.4385, 0.6491], ["O", 0.0272, 0.4911, 0.958], ["O", 0.3863, 0.1713, 0.6512], ["Ga", 0.6809, 0.5203, 0.9428], ["O", 0.9603, 0.4701, 0.7576], ["O", 0.5436, 0.5606, 0.961], ["O", 0.3881, 0.2733, 0.7666], ["O", 0.258, 0.8832, 0.796], ["O", 0.4765, 0.9525, 0.6485], ["Al", 0.3705, 0.0095, 0.6671], ["Al", 0.5529, 0.2889, 0.769], ["O", 0.3171, 0.148, 0.9577], ["O", 0.0111, 0.8876, 0.7993], ["Al", 0.6132, 0.0006, 0.6751], ["O", 0.591, 0.1715, 0.7504], ["Al", 0.6298, 0.6617, 0.8317], ["Ga", 0.2727, 0.9687, 0.8316], ["Ga", 0.5374, 0.7627, 0.7348], ["N", 0.647, 0.3542, 0.9597], ["N", 0.9708, 0.8723, 0.9061], ["O", 0.7684, 0.141, 0.6534], ["O", 0.4821, 0.818, 0.7698], ["Ga", 0.1832, 0.4801, 0.9465], ["Al", 0.2706, 0.2557, 0.9367], ["Ga", 0.8024, 0.7522, 0.885], ["Al", 0.9993, 0.5225, 0.9168], ["O", 0.806, 0.3386, 0.7018], ["O", 0.2992, 0.6571, 0.8583], ["O", 0.5788, 0.8459, 0.6961], ["O", 0.2588, 0.3837, 0.7497], ["Al", 0.8497, 0.7698, 0.7235], ["Al", 0.1131, 0.6142, 0.855], ["O", 0.165, 0.8732, 0.9629], ["O", 0.1937, 0.8816, 0.6492], ["O", 0.4524, 0.0609, 0.8523], ["Ga", 0.1124, 0.8347, 0.8904], ["O", 0.2245, 0.343, 0.8627], ["O", 0.2779, 0.93, 0.7005], ["Al", 0.9611, 0.0228, 0.7946], ["Al", 0.0018, 0.4723, 0.7981], ["N", 0.9875, 0.8615, 0.6951], ["O", 0.5534, 0.1078, 0.6912], ["O", 0.7072, 0.6438, 0.7027], ["O", 0.6033, 0.1156, 0.9154], ["O", 0.4814, 0.6536, 0.9082], ["O", 0.4408, 0.5236, 0.7008], ["O", 0.834, 0.1753, 0.7427], ["Al", 0.753, 0.0231, 0.8779], ["O", 0.9373, 0.7315, 0.751], ["Al", 0.6298, 0.2576, 0.7157], ["Al", 0.8558, 0.5541, 0.7627], ["Ga", 0.9538, 0.3604, 0.7265], ["N", 0.6962, 0.5614, 0.9016], ["O", 0.3318, 0.6706, 0.7236], ["Al", 0.4708, 0.0158, 0.8882], ["N", 0.8957, 0.5703, 0.804], ["O", 0.7193, 0.8475, 0.8705], ["Al", 0.9536, 0.0177, 0.9232], ["O", 0.0287, 0.1624, 0.8202], ["Al", 0.7096, 0.4582, 0.8184], ["Al", 0.1175, 0.8646, 0.7689], ["Al", 0.5043, 0.5112, 0.8944], ["O", 0.6022, 0.5298, 0.807], ["O", 0.2886, 0.6238, 0.6517], ["Ga", 0.7291, 0.1689, 0.7751], ["Al", 0.1609, 0.9945, 0.7099], ["Al", 0.4912, 0.7362, 0.869], ["O", 0.7916, 0.014, 0.9171], ["O", 0.6221, 0.847, 0.9591], ["O", 0.1513, 0.3365, 0.652], ["O", 0.1118, 0.4436, 0.9093], ["O", 0.1885, 0.0172, 0.7476], ["Al", 0.2844, 0.4903, 0.7194], ["Al", 0.0893, 0.2202, 0.6823], ["Al", 0.3255, 0.9937, 0.9458], ["Al", 0.21, 0.2437, 0.8316], ["O", 0.5392, 0.905, 0.8845], ["O", 0.6928, 0.3712, 0.8527], ["Al", 0.7087, 0.2627, 0.9382], ["O", 0.92, 0.0789, 0.6969], ["O", 0.6114, 0.2844, 0.8041], ["Al", 0.9245, 0.2403, 0.8364], ["Al", 0.132, 0.5005, 0.6685], ["O", 0.2561, 0.1201, 0.8294], ["Al", 0.8049, 0.3152, 0.6642], ["O", 0.064, 0.7048, 0.9222], ["O", 0.5099, 0.5785, 0.86], ["O", 0.9405, 0.1701, 0.8737], ["O", 0.1093, 0.1808, 0.9171], ["O", 0.1943, 0.1713, 0.7061], ["Ga", 0.244, 0.5074, 0.8304], ["Al", 0.8824, 0.0502, 0.7352], ["Al", 0.4998, 0.6802, 0.945], ["O", 0.7219, 0.8236, 0.6532], ["Al", 0.2979, 0.761, 0.7776], ["O", 0.9035, 0.6692, 0.6474], ["Ga", 0.5829, 0.6629, 0.6765], ["O", 0.336, 0.6429, 0.9603], ["O", 0.5976, 0.0474, 0.8026], ["Al", 0.6078, 0.8944, 0.7992], ["O", 0.7704, 0.8681, 0.7356], ["O", 0.8053, 0.6973, 0.8445], ["N", 0.1231, 0.7973, 0.8504], ["O", 0.5499, 0.7668, 0.8264], ["O", 0.2145, 0.3446, 0.9624], ["O", 0.6732, 0.3411, 0.6484], ["Al", 0.2337, 0.7535, 0.714], ["Al", 0.9609, 0.7419, 0.8238], ["Al", 0.6505, 0.004, 0.9394], ["O", 0.4693, 0.9822, 0.9604], ["O", 0.8472, 0.67, 0.9611], ["O", 0.0278, 0.1062, 0.7597], ["O", 0.7828, 0.9582, 0.7921], ["N", 0.105, 0.3896, 0.7024], ["O", 0.533, 0.4998, 0.6498], ["O", 0.5323, 0.5992, 0.7517], ["Al", 0.5784, 0.4994, 0.7236], ["O", 0.3992, 0.364, 0.9139], ["Al", 0.6131, 0.1677, 0.8321], ["O", 0.5372, 0.3412, 0.7012], ["Al", 0.0418, 0.7559, 0.6706], ["O", 0.0172, 0.0519, 0.6492], ["Ga", 0.4183, 0.4551, 0.7778], ["Al", 0.0981, 0.292, 0.8891], ["Al", 0.8931, 0.9343, 0.6731], ["Al", 0.5235, 0.3424, 0.6635], ["O", 0.868, 0.2821, 0.801], ["O", 0.9749, 0.9616, 0.9587], ["Al", 0.7813, 0.4647, 0.8831], ["O", 0.7661, 0.1618, 0.96], ["O", 0.3072, 0.4054, 0.8105], ["O", 0.2033, 0.5984, 0.7953], ["O", 0.1913, 0.77, 0.7496], ["Al", 0.2146, 0.1997, 0.7475], ["O", 0.3076, 0.9639, 0.9072], ["O", 0.1041, 0.6504, 0.6884], ["N", 0.0504, 0.4404, 0.837], ["O", 0.8206, 0.3877, 0.9136], ["Al", 0.9979, 0.8046, 0.9433], ["O", 0.9669, 0.5599, 0.8787]]}, "definitions": "The barrier for holes is the channel's valence edge less the insulator's, and that for electrons is the insulator's conduction edge less the channel's. By our own rule, the glass's valence edge passes over one filled level for every 20 anions, which in oxides usually puts it 0.2 to 0.7 eV under the highest, and with nitrogen can put it further. Its conduction edge passes over up to as many empty levels that are spread over fewer than ten atoms.", "run_times": ["r²SCAN and HSE06 on the channel's crystal (4 atoms): 11 s on 16 vCPUs (Intel Xeon).", "melt, quench and vibrations of the glass with PET-MAD, 6 runs (124 atoms): 2,200 to 2,322 s each on 4 vCPUs (AMD EPYC).", "r²SCAN relaxation of the glass in the DFT code, 6 runs (124 atoms): 117 to 654 s each on 16 vCPUs (AMD EPYC, Intel Xeon).", "levels of the glass in the DFT code, once with HSE06 and twice with dielectric-dependent PBE0, 6 runs (124 atoms): 199 to 460 s each on 16 vCPUs (AMD EPYC, Intel Xeon).", "melt and quench of the insulator on the channel with PET-MAD, 10 runs (310 atoms): 1,285 to 2,459 s each on 16 vCPUs (AMD EPYC).", "r²SCAN relaxation of the stack in the DFT code, 10 runs (400 atoms): 300 to 964 s each on 16 vCPUs (AMD EPYC, Intel Xeon)."]}